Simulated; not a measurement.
{"formula": "Y4Si2O7S3", "space_group": "I4_1/amd", "property": "point defect", "of": {"defect": "S vacancy", "site": ["S", "4a", 0, 0.75, 0.125]}, "method": {"name": "DD-RSH-CAM supercell at one k-point, with the atoms held where r²SCAN left them after a search in PBEsol, and corrected for its size", "program": "VASP 6.6.1, with our DFT code for the band gap and the permittivities, and pydefect 0.10.1 for the correction", "known_error": "Seven anion vacancies' levels were 0.2 eV from measured ones on average."}, "notes": ["In our tests on nine oxides of Zn, Cd or main-group metals, DD-RSH-CAM's gap was always wider than the measured one, by 0.7 eV on average. So this gap may be too wide, and levels may lie nearer one edge or both than is given.", "The remaining notes are on the crystal's structure and ground state.", "The gap in r²SCAN is typically 20 to 30% too narrow, by our tests."], "caution": "Some of these results are doubtful; see the notes after them.", "structure": {"origin_choice": 2, "cell": {"a": 11.674, "c": 13.638}, "sites": [["Y", "16g", 0.1718, 0.4218, 0.875], ["Y", "16h", 0, 0.0136, 0.3409], ["Si", "16h", 0, 0.1249, 0.0961], ["O", "8e", 0, 0.25, 0.1482], ["O", "16h", 0, 0.0178, 0.1738], ["O", "32i", 0.1224, 0.1089, 0.0415], ["S", "4a", 0, 0.75, 0.125], ["S", "4b", 0, 0.25, 0.375], ["S", "16f", 0.3535, 0, 0]], "relaxed_in": "r²SCAN", "starting_structure": "a measured one from the Crystallography Open Database"}, "values": {"host_band_gap_eV": 4.2, "stable_charges": [2, 1, 0], "further_charges_may_be_stable": true, "transition_levels": [{"charges": "+2/+1", "above_valence_band_eV": 3.4, "below_conduction_band_eV": 0.8}, {"charges": "+1/0", "above_valence_band_eV": 3.84, "below_conduction_band_eV": 0.36}]}, "ground_state": {"method": "r²SCAN", "program": "our DFT code", "energy_above_hull_meV_per_atom": 0, "magnetic_order": "none"}, "notes_on_the_results": {"notes": ["Charges from +2 to 0 were calculated, in a supercell of 64 atoms whose images lie 10.7 Å apart. There, at one mean-value k-point, away from Γ, VASP relaxed seven defect structures with PBEsol, and then, with r²SCAN, the best at each charge that the defect held. A relaxation stops, often at its first step in the second functional, once it is predicted to gain under 4 meV more in the first or 8 meV in the second, and that gain is counted. One that runs out of steps may have up to 50 meV left. The size correction (after Kumagai and Oba) uses a static permittivity of 16.4 to 19.5 by axis. Of three sites it is on the one that is lowest at a charge of +2, by 1.51 and 1.52 eV in PBEsol. Its other charges were started only there, and on another site its levels may differ.", "VASP then ran DD-RSH-CAM on three of the defect's structures and on the perfect cell, with the atoms held. Those are the states that were stable in r²SCAN or might become so, and the hybrid hasn't tested any other charge. The valence-band top is the perfect cell's highest level, moved by r²SCAN's step from its k-point to the true top, and the gap of 4.2 eV is DD-RSH-CAM's by our DFT code. DD-RSH-CAM's share of exact exchange falls from 100% at short range to 21% at long range, which is the inverse of the crystal's electronic permittivity, and is half way between at 0.3 Å.", "As the Fermi level rises through the gap, the defect's charge goes from +2 to +1, then 0. (+2/+1) lies 3.40 eV above the valence-band top and 0.80 eV below the conduction-band bottom. (+1/0) lies 3.84 eV above the valence-band top and 0.36 eV below the conduction-band bottom. No negative state was found to be stable in the gap.", "Counting from the valence-band top, the study from r²SCAN's energies, in HSE06's gap of 3.5 eV, has (+2/+1) at 2.80 eV; (+1/0) at 3.28 eV. That puts (+2/+1) 0.74 eV and (+1/0) 0.25 eV below HSE06's conduction-band bottom.", "At a charge of +2, its 4 nearest Y (at first 2.84 Å away) move about 0.2 Å outwards, its 12 nearest O (at first 3.15 to 3.20 Å away) move about 0.15 Å inwards, and its 4 nearest Si (at first 3.35 Å away) move about 0.1 Å inwards. At a charge of +1, with one unpaired electron and 71% of the atoms' spin on four Y, its 4 nearest Y (at first 2.84 Å away) move about 0.1 Å outwards, its 12 nearest O (at first 3.15 to 3.20 Å away) move about 0.1 Å inwards, and its 4 nearest Si (at first 3.35 Å away) move about 0.05 Å inwards. At a charge of 0, its 4 nearest Y (at first 2.84 Å away) move by under 0.05 Å on average, its 12 nearest O (at first 3.15 to 3.20 Å away) move about 0.05 Å inwards, and its 4 nearest Si (at first 3.35 Å away) move by under 0.05 Å on average.", "No run was made at a negative charge, since the search stops where PBEsol shows no level of the defect's own for more electrons, so such a state isn't ruled out."]}, "run_times": {"this_property": ["Our DFT code, r²SCAN DFPT permittivity and Born charges with their ground state (64 atoms, 16 k-points, further k-points of its own for the field's response): 68 s on 16 vCPUs (AMD EPYC).", "Our DFT code, RPA@r²SCAN dielectric matrix at one q-point with its ground state (64 atoms, 1 k-point, 3,876 empty bands, 100 eV screening cutoff): 4.9 min on 16 vCPUs (AMD EPYC).", "Our DFT code, DD-RSH-CAM single point (64 atoms, 16 k-points): 4.4 min on 32 vCPUs (AMD EPYC).", "Our DFT code, DD-RSH-CAM's screened stand-in single point with band energies (64 atoms, 16 k-points, bands at 1 k-point): 8.8 min on 32 vCPUs (AMD EPYC).", "Our DFT code, r²SCAN single point (64 atoms, 16 k-points): 24 s on 4 vCPUs (Intel Xeon 6975P-C).", "Our DFT code, HSE06 single point with band energies (64 atoms, 16 k-points, bands at 1 k-point): 4.5 min on 32 vCPUs (AMD EPYC).", "Our DFT code, r²SCAN single point with band energies (64 atoms, 3×3×3 k-mesh, bands at 4 k-points): 14 s on 16 vCPUs (AMD EPYC).", "Our DFT code, r²SCAN DFPT Γ-point phonons, permittivity and Born charges with their ground state (64 atoms, 16 k-points, further k-points of its own for the field's response): 3.7 min on 16 vCPUs (AMD EPYC).", "pydefect, finite-size charge corrections, 9 runs: 2 s each on 4 vCPUs, summing to 18 s.", "Its runs, timed or not, include those on the perfect crystal, and the semilocal search for the defect's structures."]}}